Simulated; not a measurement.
{"formula": "Mg2ZnGa", "space_group": "Amm2", "property": "Bader charges", "method": {"name": "r²SCAN, with Bader's analysis of the density", "program": "our DFT code", "known_error": "In our tests on over 100 crystals, our DFT code's and VASP's mean charges of an element differed by 0.01 e in the median, and by about 0.3 e at most, in perchlorates, where our DFT code's match a calculation with all the electrons."}, "notes": ["A Bader charge is not an oxidation state: in a salt it's usually smaller, and in an alloy it also counts how the atoms share the space.", "Our own script averages the atoms' charges, and gives any maximum of the density on a bond between two like atoms of a non-metal or metalloid to those atoms.", "Electrons between the atoms, as in an electride, count as an atom's unless the density has a maximum there."], "structure": {"cell": {"a": 4.256, "b": 3.373, "c": 10.263}, "sites": [["Mg", "2a", 0, 0, 0], ["Mg", "2b", 0.5, 0, 0.3185], ["Zn", "2a", 0, 0, 0.7308], ["Ga", "2b", 0.5, 0, 0.59]], "relaxed_in": "r²SCAN", "starting_structure": "a calculated one from the Alexandria database"}, "values": {"mean_charges_e": {"Mg": 1.51, "Zn": -1.4, "Ga": -1.62}, "mean_basin_volumes_Å3": {"Mg": 7.1, "Zn": 28.5, "Ga": 31.0}}, "ground_state": {"method": "r²SCAN", "program": "our DFT code", "energy_above_hull_meV_per_atom": 30, "magnetic_order": "none"}, "run_times": {"this_property": ["Our DFT code, r²SCAN single point with Bader charges (4 atoms, 3,000 k-points): 45 s on 4 vCPUs (Intel Xeon)."]}}